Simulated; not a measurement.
{"material": "amorphous SiO₂/largely crystalline HfO₂ with an oxide layer of 75% Sr and 25% Zr", "family": "dipole layers between amorphous silica and largely crystalline hafnia", "design": {"dopant": "Sr", "codopant": "Zr", "share": 25}, "added_cations_1e14_per_cm2": {"Sr": 5.44, "Zr": 1.81}, "method": "Learned potentials made this structure. NEP89 quenched the two films, and PET-MAD relaxed them, and then, with every mass set to 25 u, melted the middle of the stack at 5000 K, held it at 3200 K for 4.5 ps, cooled it to 1400 K in 9 ps and then to 100 K, and relaxed it. r²SCAN at 500 eV (PAW, Γ point, dipole correction) then relaxed it for up to 12 steps, towards 0.12 eV/Å. Atoms tagged 0 stayed where the potentials put them, and those tagged 2 moved as one body. The undoped stacks' and crystalline oxides' values were calculated beforehand in the DFT code, with the same PAW files. A threshold shift is the vacuum step of a blank, which is the same stack with a layer of HfO₂, less this stack's.", "check_against_measurements": "This method missed its check: for six elements, differences between mean shifts were 0.32 V off, where 0.25 was allowed and predicting no change gives 0.44. That supports a large change's direction, and not its size. The other quantities are unchecked. Measured with Sr alone, in other stacks: the most negative of five caps of unknown dose (Kirsch et al., Applied Physics Letters, 2008), whose shifts were 0.25 to 0.6 V in size (Sivasubramani et al., VLSI Symposium 2007). No measured shift was compared for Zr.", "limits": "There is no silicon channel, gate metal or fixed charge, and the layer was put at the interface by hand. The potentials have no explicit long-range electrostatics. PET-MAD's energies favour large dipoles more than r²SCAN's do, so it probably exaggerates differences between layers. The slab's free faces can set its gap. The melt's height is fixed by an assumed volume for each oxide, which the added thickness mostly repeats.", "note": "This is one small glass. Its step scatters from glass to glass by 0.6 to 1.2 V, depending on the layer, so only the mean of many is a prediction. A state's shares are as the DFT code divides it among the atoms, and another division would give other shares.", "zero_of_the_shifts": "The blank only adds HfO₂ to HfO₂, which should shift nothing, yet its vacuum step lies 0.26 ± 0.05 V from that of the stack with no layer, for an unknown cause. So the zero of these shifts is unsure by about that much, and those from the blank were mostly more negative than the measured ones.", "threshold_shift_of_all_cells_V": {"mean": -1.057, "standard_error": 0.075, "cells": 128, "mean_from_the_stack_with_no_layer": -0.793}, "r2SCAN": {"vacuum_step_hafnia_less_silica_eV": -0.12, "slab_gap_eV": 3.842, "highest_filled_state_shares": {"O": 0.94, "Si": 0.0, "Hf": 0.05, "Sr": 0.0, "Zr": 0.01}, "lowest_empty_state_shares": {"O": 0.4, "Si": 0.0, "Hf": 0.6, "Sr": 0.0, "Zr": 0.0}, "threshold_shift_V": -1.555, "largest_force_left_eV_per_angstrom": 0.269, "dopants": {"Sr": {"effective_coordination_number": 5.45, "oxygen_bond_angstrom": 2.571, "share_of_its_oxygens_on_Si": 0.65, "share_of_its_oxygens_on_Hf": 0.42}, "Zr": {"effective_coordination_number": 4.83, "oxygen_bond_angstrom": 2.037, "share_of_its_oxygens_on_Si": 0.38, "share_of_its_oxygens_on_Hf": 0.5}}, "Si_O_Si_bridges": 41, "oxygens_on_one_Si": 14, "O_O_bonds": 0}, "structure_from_the_learned_potentials": {"cell_angstrom": [10.5, 10.5, 29.0], "elements": "O O O Si O O O Si Si Si O O O O Si O O O O O O O O O O Si Si O O O Si Si O Si O O Si O O O Si Si Si O Si O O Si O O O O O O O O Si O Si O O Si Si O Si O Si Si O Si O O O Hf O O Hf O O Hf O O O Hf O O Hf Hf Hf O O Hf Hf O O O Hf Hf O O O O O O O Hf O Hf Hf Hf O O O O O O O Hf O O Hf O O Hf O Hf O O O Hf Hf O Hf O O O O O O O O Hf Hf O O O O O O O O Sr O Sr Sr Sr Sr O Sr O Zr Zr", "tags": "100111011010110110000010100110101110001000001010011100100010110000110111221221111112122221112211212222122111121212221111221121111111212112222121111111111111111111", "positions_angstrom": [[0.94, 6.532, 16.147], [8.244, 7.063, 5.097], [1.873, 1.411, 6.916], [4.337, 4.754, 11.886], [5.594, 5.703, 11.446], [2.456, 6.293, 10.064], [1.326, 9.439, 7.185], [7.16, 5.443, 11.104], [9.816, 2.595, 9.533], [7.905, 9.722, 8.392], [7.315, 0.634, 17.518], [9.821, 8.393, 6.375], [0.701, 6.672, 11.983], [1.143, 2.617, 13.093], [4.308, 3.884, 6.305], [2.075, 7.817, 18.046], [6.029, 2.868, 9.568], [9.495, 9.501, 8.722], [7.973, 9.884, 5.182], [5.726, 4.216, 5.582], [7.394, 2.097, 5.449], [3.8, 10.243, 7.41], [10.438, 0.334, 12.446], [7.485, 3.846, 7.499], [7.386, 5.641, 9.471], [7.238, 3.66, 5.886], [0.405, 1.994, 6.666], [0.483, 2.329, 10.616], [8.188, 6.252, 11.983], [1.698, 5.361, 7.652], [6.352, 10.057, 11.264], [2.68, 9.256, 8.033], [3.863, 3.924, 10.556], [3.119, 9.801, 11.061], [8.463, 1.884, 10.058], [7.784, 0.582, 7.512], [1.443, 4.853, 6.122], [3.001, 4.612, 5.611], [7.395, 3.788, 11.56], [8.394, 4.509, 5.107], [8.338, 4.94, 8.356], [3.43, 1.327, 7.306], [1.965, 6.646, 8.591], [0.536, 7.417, 8.648], [10.13, 6.712, 15.208], [4.382, 4.26, 7.909], [9.458, 4.2, 9.376], [0.031, 8.687, 7.778], [7.431, 8.528, 7.354], [2.453, 9.686, 9.574], [2.449, 0.636, 11.715], [9.744, 7.997, 14.337], [0.649, 3.451, 6.029], [0.347, 5.81, 5.318], [6.532, 1.206, 11.635], [4.195, 2.248, 6.218], [9.213, 5.822, 5.633], [9.158, 5.789, 7.26], [7.075, 2.406, 10.693], [9.852, 1.128, 5.785], [4.736, 9.906, 11.04], [1.007, 1.444, 11.992], [8.248, 0.815, 5.958], [3.086, 7.684, 7.973], [8.273, 8.459, 5.938], [10.147, 2.132, 8.061], [2.217, 6.837, 11.595], [4.502, 3.281, 9.219], [3.798, 1.894, 8.778], [4.398, 8.254, 16.244], [2.738, 8.379, 11.783], [7.07, 9.798, 9.77], [9.164, 1.001, 21.627], [5.241, 9.838, 22.328], [1.548, 2.528, 15.985], [3.967, 2.695, 23.526], [5.44, 6.159, 22.015], [10.153, 0.551, 17.306], [10.373, 10.152, 19.674], [3.696, 4.154, 19.437], [2.425, 2.521, 19.595], [9.498, 7.9, 21.169], [7.808, 3.394, 17.26], [2.86, 7.721, 23.272], [7.158, 6.96, 20.974], [1.072, 4.371, 21.832], [5.334, 2.625, 21.985], [7.794, 0.959, 23.163], [0.403, 6.368, 21.815], [8.759, 6.396, 16.077], [7.851, 9.509, 19.475], [8.809, 0.782, 18.898], [2.62, 4.374, 23.135], [3.421, 9.676, 23.72], [8.976, 3.817, 21.348], [4.547, 8.094, 17.94], [0.002, 2.57, 22.092], [3.552, 0.768, 19.501], [6.039, 8.107, 22.817], [6.889, 5.946, 23.513], [3.826, 4.278, 21.49], [6.354, 4.344, 21.608], [2.202, 0.71, 17.862], [8.754, 9.48, 23.126], [1.166, 8.316, 22.362], [0.82, 6.204, 18.244], [10.171, 4.309, 17.553], [6.187, 9.573, 18.204], [8.789, 4.001, 19.208], [8.015, 7.58, 22.687], [4.981, 9.591, 20.009], [9.163, 2.628, 23.645], [5.692, 9.244, 16.032], [1.489, 2.704, 23.697], [1.59, 6.13, 23.576], [1.144, 0.712, 22.157], [2.324, 9.627, 19.832], [8.419, 7.374, 19.338], [5.592, 2.324, 15.722], [1.857, 6.511, 20.187], [10.251, 9.809, 21.564], [3.894, 7.748, 21.614], [4.809, 0.726, 17.921], [6.154, 2.375, 17.894], [6.178, 0.016, 23.903], [5.726, 6.151, 17.86], [3.09, 8.964, 15.718], [4.947, 2.509, 19.786], [7.034, 7.742, 17.857], [3.348, 7.895, 19.631], [1.148, 2.642, 17.932], [5.04, 4.195, 17.838], [7.926, 4.272, 23.01], [4.661, 6.106, 19.628], [6.457, 0.897, 21.599], [10.063, 7.924, 18.227], [9.882, 5.775, 19.77], [6.688, 2.711, 23.493], [9.319, 6.004, 23.023], [3.844, 0.899, 21.649], [4.045, 5.987, 23.534], [0.979, 9.554, 18.146], [2.719, 1.095, 23.296], [7.556, 2.342, 19.452], [3.145, 5.741, 12.447], [7.462, 5.517, 18.759], [4.736, 3.768, 13.094], [10.179, 2.403, 19.396], [4.904, 6.705, 15.954], [8.432, 2.82, 14.428], [10.237, 5.198, 14.437], [10.071, 4.534, 12.171], [2.193, 4.558, 18.09], [7.072, 7.541, 14.479], [3.602, 0.798, 15.767], [9.547, 8.54, 12.0], [10.198, 1.154, 14.813], [6.894, 4.893, 14.95], [2.153, 4.573, 14.887], [7.045, 9.157, 12.365], [6.407, 3.19, 14.202], [8.74, 4.376, 15.816]]}, "structure_after_r2SCAN": {"cell_angstrom": [10.5, 10.5, 29.0], "elements": "O O O Si O O O Si Si Si O O O O Si O O O O O O O O O O Si Si O O O Si Si O Si O O Si O O O Si Si Si O Si O O Si O O O O O O O O Si O Si O O Si Si O Si O Si Si O Si O O O Hf O O Hf O O Hf O O O Hf O O Hf Hf Hf O O Hf Hf O O O Hf Hf O O O O O O O Hf O Hf Hf Hf O O O O O O O Hf O O Hf O O Hf O Hf O O O Hf Hf O Hf O O O O O O O O Hf Hf O O O O O O O O Sr O Sr Sr Sr Sr O Sr O Zr Zr", "tags": "100111011010110110000010100110101110001000001010011100100010110000110111221221111112122221112211212222122111121212221111221121111111212112222121111111111111111111", "positions_angstrom": [[1.11, 6.796, 15.91], [8.244, 7.063, 5.097], [1.873, 1.411, 6.916], [4.298, 4.85, 11.836], [5.518, 5.795, 11.303], [2.496, 6.298, 10.041], [1.326, 9.439, 7.185], [7.101, 5.503, 11.065], [9.822, 2.625, 9.521], [7.905, 9.722, 8.392], [7.422, 0.61, 17.136], [9.821, 8.393, 6.375], [0.622, 6.695, 11.815], [1.047, 2.591, 12.995], [4.308, 3.884, 6.305], [2.269, 7.823, 17.797], [6.033, 2.885, 9.5], [9.495, 9.501, 8.722], [7.973, 9.884, 5.182], [5.726, 4.216, 5.582], [7.394, 2.097, 5.449], [3.8, 10.243, 7.41], [10.347, 0.362, 12.266], [7.485, 3.846, 7.499], [7.4, 5.693, 9.443], [7.238, 3.66, 5.886], [0.405, 1.994, 6.666], [0.544, 2.332, 10.511], [8.082, 6.289, 12.015], [1.698, 5.361, 7.652], [6.327, 10.101, 11.226], [2.68, 9.256, 8.033], [3.861, 3.901, 10.572], [3.095, 9.805, 11.056], [8.467, 1.949, 10.085], [7.784, 0.582, 7.512], [1.443, 4.853, 6.122], [3.001, 4.612, 5.611], [7.287, 3.852, 11.513], [8.394, 4.509, 5.107], [8.338, 4.94, 8.356], [3.43, 1.327, 7.306], [1.965, 6.646, 8.591], [0.536, 7.417, 8.648], [10.295, 6.94, 14.987], [4.382, 4.26, 7.909], [9.463, 4.223, 9.361], [0.031, 8.687, 7.778], [7.431, 8.528, 7.354], [2.439, 9.691, 9.565], [2.427, 0.635, 11.699], [9.895, 8.194, 14.085], [0.649, 3.451, 6.029], [0.347, 5.81, 5.318], [6.476, 1.238, 11.553], [4.195, 2.248, 6.218], [9.213, 5.822, 5.633], [9.158, 5.789, 7.26], [7.047, 2.452, 10.665], [9.852, 1.128, 5.785], [4.712, 9.895, 11.042], [0.968, 1.439, 11.896], [8.248, 0.815, 5.958], [3.086, 7.684, 7.973], [8.273, 8.459, 5.938], [10.147, 2.132, 8.061], [2.154, 6.864, 11.542], [4.495, 3.283, 9.218], [3.798, 1.894, 8.778], [4.272, 8.383, 15.971], [2.686, 8.394, 11.774], [7.042, 9.806, 9.738], [9.358, 1.039, 21.281], [5.434, 9.876, 21.982], [1.715, 2.714, 15.719], [4.16, 2.733, 23.179], [5.633, 6.196, 21.669], [10.228, 0.3, 16.855], [10.579, 10.213, 19.312], [3.928, 4.251, 19.099], [2.613, 2.665, 19.318], [9.662, 7.954, 20.816], [8.172, 3.186, 16.927], [3.054, 7.759, 22.926], [7.345, 6.955, 20.605], [1.266, 4.409, 21.486], [5.527, 2.663, 21.639], [7.988, 0.996, 22.817], [0.596, 6.405, 21.469], [8.935, 6.7, 15.889], [8.002, 9.501, 19.075], [8.998, 0.753, 18.454], [2.814, 4.412, 22.788], [3.614, 9.714, 23.374], [9.162, 3.814, 21.003], [4.69, 8.174, 17.594], [0.195, 2.607, 21.746], [3.683, 0.865, 19.179], [6.233, 8.145, 22.471], [7.082, 5.984, 23.166], [4.02, 4.316, 21.143], [6.548, 4.382, 21.262], [2.277, 0.893, 17.598], [8.948, 9.517, 22.779], [1.359, 8.354, 22.016], [0.98, 6.298, 18.034], [10.367, 4.497, 17.294], [6.288, 9.592, 17.877], [8.944, 3.993, 18.928], [8.209, 7.618, 22.34], [5.168, 9.628, 19.676], [9.356, 2.666, 23.299], [5.588, 9.304, 15.61], [1.683, 2.742, 23.351], [1.784, 6.168, 23.23], [1.338, 0.75, 21.811], [2.546, 9.687, 19.453], [8.548, 7.404, 18.958], [5.756, 2.38, 15.464], [2.055, 6.521, 19.898], [10.445, 9.846, 21.218], [4.087, 7.786, 21.268], [4.935, 0.791, 17.599], [6.349, 2.373, 17.602], [6.371, 0.053, 23.557], [5.886, 6.12, 17.265], [2.929, 9.235, 15.727], [5.14, 2.574, 19.457], [7.128, 7.763, 17.439], [3.572, 7.942, 19.304], [1.386, 2.842, 17.644], [5.202, 4.177, 17.454], [8.12, 4.31, 22.664], [4.888, 6.146, 19.165], [6.651, 0.935, 21.252], [10.252, 7.97, 18.002], [10.012, 5.804, 19.51], [6.881, 2.749, 23.147], [9.512, 6.042, 22.676], [4.037, 0.937, 21.303], [4.239, 6.024, 23.188], [1.204, 9.591, 17.743], [2.913, 1.132, 22.95], [7.724, 2.32, 19.134], [3.084, 5.797, 12.41], [7.703, 5.487, 18.175], [4.749, 4.0, 13.128], [10.324, 2.419, 18.907], [4.586, 6.8, 15.575], [8.458, 3.361, 14.16], [10.355, 5.38, 14.345], [10.035, 4.528, 12.223], [2.43, 4.694, 17.718], [7.219, 7.863, 14.389], [3.647, 1.002, 15.436], [9.542, 8.589, 11.795], [10.08, 1.332, 14.644], [6.791, 5.199, 15.388], [2.482, 4.972, 14.992], [7.069, 9.235, 12.312], [6.455, 3.611, 14.223], [8.885, 4.684, 15.781]]}, "run_times": ["melt and quench of 2 cells with the learned potential PET-MAD, 64 runs (162 atoms): 3,407 to 6,170 s each on 4 vCPUs (AMD EPYC).", "r²SCAN relaxation, 128 runs (162 atoms): 111 to 1,262 s each on 16 vCPUs (AMD EPYC, Intel Xeon).", "HSE06 single point, 4 runs (162 atoms): 439 to 702 s each on 16 vCPUs (AMD EPYC)."]}